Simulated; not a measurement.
{"property": "formation energy and charge levels of a defect in a 2D semiconductor or insulator", "host": "monolayer HfS₂ (1T)", "formula": "HfS2", "defect": "Cr on a site of Hf beside O on a site of S", "symbol": "Cr_Hf–O_S", "series": ["Atoms on a site of Hf, beside O on a site of S, in monolayer HfS₂, with what is put in changing", "Monolayers with Cr on the site of a cation beside O on the site of an anion, with the host changing"], "method": "Plane-wave PAW DFT in our DFT code, on a free-standing monolayer that repeats only in its plane, with no symmetry and no vibrations. r²SCAN+rVV10 made 111 rough relaxations in a cell of 36 sites at one k-point, from different sites, remade bonds, random moves and net spins, and from the lowest neutral shapes among 120 relaxations in a learned potential. The search had no starts from the learned potential PET-MAD. In 3,051 other cases its starts gave a neutral form over 0.1 eV (4% of a typical gap) below the other first starts' in 1.0%, and such a form of another defect in 2.4%. That test covered only neutral states. r²SCAN+rVV10 relaxed the lowest few at each charge in the main cell of 108 sites at Γ, and HSE06, which has no dispersion here, relaxed the lowest few of those, and each charge's shape at the next. r²SCAN+rVV10 also tried HSE06's lowest. rev-vdW-DF2 relaxed only r²SCAN+rVV10's lowest, or failing that HSE06's. Each of these three functionals has its own lattice, which is held. Forces were brought under 0.025 eV/Å. The charges from −2 to +2 were tried. The screened hybrid is a single point on HSE06's structure. It is r²SCAN with a share of exact exchange that follows the sheet's calculated screening, from 10% at short range to 100% at long range. Spin–orbit coupling is only in the values that name it, which are single points with any moment along the normal. Each listed charge's lowest state in the main cell was tested by our DFT code's search for lower electronic states. A charged cell is corrected to a lone defect by our own form of the dielectric-slab correction (after Komsa and others, Phys. Rev. X 4, 031044), with r²SCAN+rVV10's static polarisabilities and the far atoms' potentials.", "lab_check_and_known_error": "This kind missed its lab check for levels, sites and ionisation energies, and passed it for the type of doping. The levels were measured by tunnelling in Mo and W dichalcogenides on substrates, while these sheets are free, and are themselves uncertain by 0.1 to 0.35 eV. With spin–orbit shifts added, HSE06's one-electron levels missed 21 measured depths by 0.30 eV on average (14% of the gap, against a mark of 10%), mostly by being shallower, and ordered 87% of clearly different pairs rightly. Its charge transition levels missed 12 by 0.29 eV (15%), the screened hybrid's by 0.27 (14%), and both ordered only 55% rightly. HSE06 had the measured type of doping in 24 of 26 cases, and the site, shape or spin in 10 of 14, some of them measured on thicker crystals, and two hosts' ionisation energies missed by 3% on average. Before doubtful measurements were set aside those were 25 of 29, 10 of 15 and, for three hosts, 6%. No formation energy was checked against a measurement. In r²SCAN+rVV10, and mostly in Mo and W dichalcogenides, a cell about twice as large moved formation energies and levels by 0.02 eV on average (under 1% of the mean energy or gap), though a shallow carrier's can move by 0.2. In that functional VASP repeated 49 formation energies to 0.02 eV on average (0.7% of their mean size), and 99 levels to under 0.01 eV (0.3% of the gap). In 59 cases from across this kind, a search with three times the starts found an HSE06 state that was over 0.1 eV lower (4% of a typical gap) at 10 of 195 charges, by up to 0.85 eV, though at none in a Mo or W dichalcogenide.", "definitions": "A defect counts as named while its guests stay near their sites and no other atom leaves its own by most of a bond. Other defects of the same atoms, such as swaps, weren't searched in full. Charge transition levels are thermodynamic, between the lowest shapes and spins found at each charge, and include the weakly screened energy of charging a sheet in vacuum. Of the band gaps, only the screened hybrid's and G₀W₀'s have that energy too, so a level just beyond another method's edge (a negative depth) can be inside a free sheet's gap. The screened hybrid's depths can be a few tenths of an eV too large, as its gap is mostly wider than G₀W₀'s and lacks spin–orbit coupling. A substrate or a dielectric would narrow the gap, and make donors and acceptors shallower. A carrier spreads over the cell if its mean weight on the outer half of the atoms is over 60% of that on all. A charge that is only such a carrier isn't counted, and a method that doesn't hold a charge has no value for its levels. A defect that is positive at mid-gap acts as a donor, and one that is negative as an acceptor, while a neutral one may still be a deep trap. There two charges are given where a level lies within 0.1 eV, and a neutral defect's spread carrier counts as given up. The screening length is 2π times the in-plane polarisability. One-electron levels are Kohn–Sham eigenvalues above that method's valence band, aligned by the far atoms with no charge correction. They're among the ten bands on either side of the last filled one, less those that spread over the cell. Without spin or spin–orbit coupling each holds two electrons. HSE06's solid reservoirs have r²SCAN+rVV10's cells, which are scaled to its own minimum unless they hold layers, chains or molecules. In a limit that is rich in one of the host's elements, the monolayer sets the other's, and no further compound is considered. A method in which the monolayer is unstable against its elements has no such limits. Heights count from the bent sheet, and nearest atoms are in Å from the defect's middle, with z along the normal. Moments are Hirshfeld's. A small v is a vacancy.", "notes": ["The functionals differ over magnetic metals, and HSE06 suits them least, so formation energies from metallic Cr are less sure, though the levels don't rest on that. In HSE06, r²SCAN+rVV10 and rev-vdW-DF2 that metal has 3.2, 2.4 and 0.7 μB, and a cohesion of 2.8, 3.7 and 4.3 eV an atom.", "Cr_Hf–O_S(0) has another spin within 0.05 eV in HSE06, so its spin is undecided.", "Cr_Hf–O_S(0) has opposed moments in HSE06, which favours them, so it may be a broken-symmetry stand-in for the true spin state. Its largest moment is 3.0 μB there, and 2.9 in r²SCAN+rVV10.", "In the screened hybrid the charge -2 is stable over less than 0.15 eV, which is within the method's error."], "host_values": {"lattice_constants_Å": {"HSE06": [3.649], "r²SCAN+rVV10": [3.633], "rev-vdW-DF2": [3.629]}, "bonds_in_HSE06_Å": {"Hf–S": [2.55]}, "band_gap_eV": {"HSE06": 2.18, "screened hybrid": 3.05, "r²SCAN+rVV10": 1.63, "rev-vdW-DF2": 1.22, "r²SCAN+rVV10 with spin–orbit coupling": 1.56, "G₀W₀ from r²SCAN, on HSE06's structure": 3.04}, "valence_band_from_the_vacuum_eV": {"HSE06": -7.06, "screened hybrid": -7.5, "r²SCAN+rVV10": -6.71, "rev-vdW-DF2": -6.52, "r²SCAN+rVV10 with spin–orbit coupling": -6.64}, "static_screening_length_in_r²SCAN+rVV10_Å": 101.8, "carriers_trapped_by_the_perfect_sheet": {"about": "In the same cells and methods, the sheet with no defect was searched for a pair of holes or of electrons that traps itself, from joined atoms and broken bonds, and in HSE06 for a single carrier, from a few distortions. A positive depth means that they are lower trapped than in the band, and a negative one that the state is metastable. No barrier to trapping was calculated, and none of this was checked against a measurement.", "states": [{"carriers": "two holes", "structure_in_HSE06": "Of the host's atoms, these have drawn together: S–S from 3.65 to 2.09 Å. Of the host's atoms, these have drawn apart: Hf–S from 2.55 to 3.66 Å (×2). The sheet bends by 0.2 Å across the cell.", "transition": "(+2/0)", "above_the_valence_band_eV": {"HSE06": -0.27, "screened hybrid": 0.06, "r²SCAN+rVV10": -0.7}}]}, "formation_energy_eV_per_formula_unit": {"HSE06": -5.32, "r²SCAN+rVV10": -5.21, "rev-vdW-DF2": -4.72}}, "formation_energy_when_neutral_eV": {"caution": "Some of these results are doubtful; see the notes after them.", "from bcc Cr, O₂ gas, hcp Hf and α-S": {"HSE06": 1.91, "r²SCAN+rVV10": 1.46, "rev-vdW-DF2": 1.48}, "on the two limits": "They are lower bounds, since a guest's own compounds with the host's elements may form first, which can raise them by several eV.", "Hf-rich, with Cr from bcc Cr and O from O₂ gas": {"HSE06": -0.75, "r²SCAN+rVV10": -1.15, "rev-vdW-DF2": -0.88}, "S-rich, with Cr from bcc Cr and O from O₂ gas": {"HSE06": -3.41, "r²SCAN+rVV10": -3.75, "rev-vdW-DF2": -3.24}, "notes_on_the_results": {"caution": ["A carrier spreads over the cell, so this value depends on the cell's size. In r²SCAN+rVV10 it moves by +0.17 eV from Γ to the zone's boundary."]}}, "energy_to_part_it_into_its_two_neutral_defects_eV": {"HSE06": -0.26, "r²SCAN+rVV10": -0.28, "rev-vdW-DF2": -0.3}, "charge_with_the_Fermi_level_at_mid_gap": {"HSE06": "-1", "screened hybrid": "-1", "r²SCAN+rVV10": "-1", "rev-vdW-DF2": "-1"}, "charges_stable_within_the_gap": {"HSE06": [1, -1], "screened hybrid": [1, 0, -1, -2]}, "charge_transition_levels": [{"transition": "(+2/+1)", "caution": "Some of these results are doubtful; see the notes after them.", "from_the_vacuum_eV": {"HSE06": -7.69, "screened hybrid": -7.63, "r²SCAN+rVV10": -7.31, "rev-vdW-DF2": -6.99, "r²SCAN+rVV10 with spin–orbit coupling": -7.3}, "above_the_valence_band_eV": {"HSE06": -0.64, "screened hybrid": -0.13, "r²SCAN+rVV10": -0.6, "rev-vdW-DF2": -0.47, "r²SCAN+rVV10 with spin–orbit coupling": -0.66}, "below_the_conduction_band_eV": {"HSE06": 2.82, "screened hybrid": 3.19, "r²SCAN+rVV10": 2.23, "rev-vdW-DF2": 1.69, "r²SCAN+rVV10 with spin–orbit coupling": 2.23}, "notes_on_the_results": {"caution": ["In HSE06 and the screened hybrid the perfect sheet's own level for trapped holes is deeper than this one or within 0.2 eV of it, so in this step the defect holds them little better, if at all. At the charge +2 the carrier is lower when spread over the cell in HSE06 and r²SCAN+rVV10, where a higher state that holds it is counted. At the charge +1 the carrier is lower when spread over the cell in r²SCAN+rVV10, where a higher state that holds it is counted."]}}, {"transition": "(+1/0)", "caution": "Some of these results are doubtful; see the notes after them.", "from_the_vacuum_eV": {"HSE06": -6.69, "screened hybrid": -6.87, "r²SCAN+rVV10": -7.14, "rev-vdW-DF2": -7.19, "r²SCAN+rVV10 with spin–orbit coupling": -7.2}, "above_the_valence_band_eV": {"HSE06": 0.37, "screened hybrid": 0.63, "r²SCAN+rVV10": -0.44, "rev-vdW-DF2": -0.67, "r²SCAN+rVV10 with spin–orbit coupling": -0.56}, "below_the_conduction_band_eV": {"HSE06": 1.82, "screened hybrid": 2.43, "r²SCAN+rVV10": 2.06, "rev-vdW-DF2": 1.9, "r²SCAN+rVV10 with spin–orbit coupling": 2.12}, "notes_on_the_results": {"caution": ["A carrier spreads over the cell at one of the two charges, so this value depends on the cell's size. In r²SCAN+rVV10 it moves by +0.05 eV from Γ to the zone's boundary. At the charge +1 the carrier is lower when spread over the cell in r²SCAN+rVV10, where a higher state that holds it is counted. In HSE06 the charge 0 is never the lowest (negative U)."]}}, {"transition": "(0/-1)", "caution": "Some of these results are doubtful; see the notes after them.", "from_the_vacuum_eV": {"HSE06": -6.81, "screened hybrid": -6.84, "r²SCAN+rVV10": -6.5, "rev-vdW-DF2": -6.31, "r²SCAN+rVV10 with spin–orbit coupling": -6.44}, "above_the_valence_band_eV": {"HSE06": 0.24, "screened hybrid": 0.65, "r²SCAN+rVV10": 0.21, "rev-vdW-DF2": 0.21, "r²SCAN+rVV10 with spin–orbit coupling": 0.2}, "below_the_conduction_band_eV": {"HSE06": 1.94, "screened hybrid": 2.4, "r²SCAN+rVV10": 1.42, "rev-vdW-DF2": 1.01, "r²SCAN+rVV10 with spin–orbit coupling": 1.37}, "notes_on_the_results": {"caution": ["A carrier spreads over the cell, so this is a shallow, band-like level whose depth is mostly set by the cell's size, above all in the screened hybrid. In r²SCAN+rVV10 it moves by -0.13 eV from Γ to the zone's boundary. In HSE06 the charge 0 is never the lowest (negative U)."]}}, {"transition": "(-1/-2)", "from_the_vacuum_eV": {"HSE06": -4.62, "screened hybrid": -4.53, "r²SCAN+rVV10": -4.36, "r²SCAN+rVV10 with spin–orbit coupling": -4.36}, "above_the_valence_band_eV": {"HSE06": 2.44, "screened hybrid": 2.96, "r²SCAN+rVV10": 2.35, "r²SCAN+rVV10 with spin–orbit coupling": 2.29}, "below_the_conduction_band_eV": {"HSE06": -0.25, "screened hybrid": 0.09, "r²SCAN+rVV10": -0.73, "r²SCAN+rVV10 with spin–orbit coupling": -0.72}}, {"transition": "(+1/-1)", "caution": "Some of these results are doubtful; see the notes after them.", "from_the_vacuum_eV": {"HSE06": -6.75, "screened hybrid": -6.85, "r²SCAN+rVV10": -6.82, "rev-vdW-DF2": -6.75, "r²SCAN+rVV10 with spin–orbit coupling": -6.82}, "above_the_valence_band_eV": {"HSE06": 0.3, "screened hybrid": 0.64, "r²SCAN+rVV10": -0.12, "rev-vdW-DF2": -0.23, "r²SCAN+rVV10 with spin–orbit coupling": -0.18}, "below_the_conduction_band_eV": {"HSE06": 1.88, "screened hybrid": 2.41, "r²SCAN+rVV10": 1.74, "rev-vdW-DF2": 1.45, "r²SCAN+rVV10 with spin–orbit coupling": 1.75}, "notes_on_the_results": {"caution": ["At the charge +1 the carrier is lower when spread over the cell in r²SCAN+rVV10, where a higher state that holds it is counted."]}}], "agreement_of_the_methods": "HSE06, r²SCAN+rVV10 and rev-vdW-DF2 agree on the sign of the formation energy from the elements, and span 0.45 eV, or 24% of the largest. HSE06, screened hybrid, r²SCAN+rVV10 and rev-vdW-DF2 agree on its charge at mid-gap. From the vacuum, the 4 functionals' (+2/+1) levels span 0.70 eV, or 32% of HSE06's gap. From the vacuum, the 4 functionals' (+1/0) levels span 0.50 eV, or 23% of HSE06's gap. From the vacuum, the 4 functionals' (0/-1) levels span 0.53 eV, or 24% of HSE06's gap. From the vacuum, the 3 functionals' (-1/-2) levels span 0.26 eV, or 12% of HSE06's gap. From the vacuum, the 4 functionals' (+1/-1) levels span 0.10 eV, or 5% of HSE06's gap.", "states": [{"charge": 2, "method": "HSE06", "net_spin_μB": 2, "structure": "One Cr lies 0.34 Å along the normal and 0.17 Å sideways from a site of Hf, with 1 O at 2.10 Å, 5 S at 2.28 (×2), 2.37 (×2) and 2.43 Å and 2 Hf at 3.37 Å. One O lies 0.88 Å inwards from a site of S, with 2 Hf at 2.04 Å and 1 Cr at 2.10 Å. The two sites are 2.54 Å apart. Of the host's atoms, these have drawn together: S–S from 3.65 to 2.05 Å. Of the host's atoms, these have drawn apart: Hf–S from 2.55 to 3.48 Å (×2). The sheet bends by 0.2 Å across the cell. The Cr and the O are 2.10 Å apart.", "largest_moments_μB": ["Cr 2.38", "S -0.09", "S -0.09", "S -0.09", "S -0.08"], "Bader_charges_e": ["Cr +1.54", "O -1.29"], "one_electron_levels_in_the_gap_eV": {"HSE06": ["0.79: up, empty, 53% on Cr, 41% on S, 6% on Hf", "2.06: up, empty, 57% on S, 22% on Hf, 21% on Cr"], "r²SCAN+rVV10 with spin–orbit coupling": ["0.06: empty", "1.45: empty"]}, "charge_correction_eV": 1.87, "nearest_atoms": ["Cr 0.00 -0.95 -0.52", "O 0.00 0.95 0.37", "S 1.02 -2.08 1.29", "S -1.02 -2.08 1.29", "Hf -1.69 1.95 -0.19", "Hf 1.69 1.95 -0.18", "S 1.84 -0.20 -1.65", "S -1.84 -0.20 -1.65", "S 0.00 -3.12 -1.63", "S 0.00 3.16 -1.68", "S 1.78 4.02 1.29", "S -1.78 4.02 1.28", "S 3.55 0.88 1.23", "S -3.55 0.88 1.22", "Hf 1.77 -4.36 -0.26", "Hf -1.77 -4.36 -0.27", "Hf -3.88 -1.00 -0.37", "Hf 3.88 -1.00 -0.36"]}, {"charge": 1, "method": "HSE06", "net_spin_μB": 3, "structure": "One Cr lies 0.22 Å along the normal and 0.12 Å sideways from a site of Hf, with 1 O at 2.13 Å, 5 S at 2.41 (×4) and 2.47 Å and 2 Hf at 3.36 Å. One O lies 0.82 Å inwards from a site of S, with 2 Hf at 2.03 Å and 1 Cr at 2.13 Å. The two sites are 2.54 Å apart. Of the host's atoms, these have drawn together: S–S from 3.65 to 2.07 Å. Of the host's atoms, these have drawn apart: Hf–S from 2.55 to 3.55 Å (×2). The sheet bends by 0.2 Å across the cell. The Cr and the O are 2.13 Å apart.", "largest_moments_μB": ["Cr 2.96"], "Bader_charges_e": ["Cr +1.47", "O -1.30"], "one_electron_levels_in_the_gap_eV": {"HSE06": [], "r²SCAN+rVV10 with spin–orbit coupling": []}, "charge_correction_eV": 0.46, "nearest_atoms": ["Cr 0.00 -0.98 -0.43", "O 0.00 0.98 0.40", "Hf 1.68 1.92 -0.24", "Hf -1.68 1.92 -0.24", "S 1.04 -2.16 1.40", "S -1.04 -2.16 1.40", "S 1.84 -0.13 -1.73", "S -1.84 -0.13 -1.73", "S 0.00 -3.16 -1.59", "S 0.00 3.19 -1.69", "S -1.78 4.02 1.27", "S 1.79 4.03 1.27", "S 3.55 0.90 1.19", "S -3.55 0.90 1.19", "Hf -1.75 -4.32 -0.18", "Hf 1.75 -4.32 -0.18", "Hf -3.81 -0.95 -0.45", "Hf 3.82 -0.95 -0.45"]}, {"charge": 0, "method": "HSE06", "net_spin_μB": 2, "structure": "One Cr lies 0.10 Å along the normal and 0.07 Å sideways from a site of Hf, with 1 O at 2.20 Å, 5 S at 2.44, 2.46 (×3) and 2.48 Å and 6 Hf at 3.40 (×2), 3.57 (×2) and 3.62 (×2) Å. One O lies 0.74 Å inwards from a site of S, with 2 Hf at 2.02 Å and 1 Cr at 2.20 Å. The two sites are 2.55 Å apart. The Cr and the O are 2.19 Å apart.", "largest_moments_μB": ["Cr 2.98"], "Bader_charges_e": ["Cr +1.50", "O -1.30"], "holes_spread_over_the_cell": 1, "one_electron_levels_in_the_gap_eV": {"HSE06": [], "r²SCAN+rVV10 with spin–orbit coupling": []}, "nearest_atoms": ["Cr 0.00 -1.02 -0.17", "O 0.00 1.02 0.62", "Hf 1.67 1.93 -0.07", "Hf -1.67 1.93 -0.07", "S 1.71 -2.03 1.32", "S -1.71 -2.03 1.32", "S 0.00 -3.11 -1.44", "S -1.80 -0.10 -1.56", "S 1.80 -0.10 -1.56", "S 0.00 3.18 -1.56", "Hf 1.79 -4.17 -0.01", "Hf -1.79 -4.17 -0.01", "S -1.80 4.09 1.38", "S 1.80 4.09 1.37", "Hf 3.56 -1.09 -0.08", "Hf -3.56 -1.09 -0.09", "S 3.58 1.01 1.36", "S -3.58 1.01 1.36"], "next_states_found": [{"higher_by_eV": {"HSE06": 0.01}, "net_spin_μB": 4, "structure": "One Cr lies 0.10 Å along the normal and 0.07 Å sideways from a site of Hf, with 1 O at 2.19 Å, 5 S at 2.44 and 2.46 (×4) Å and 6 Hf at 3.39 (×2), 3.56 (×2) and 3.63 (×2) Å. One O lies 0.74 Å inwards from a site of S, with 2 Hf at 2.02 Å and 1 Cr at 2.19 Å. The two sites are 2.55 Å apart. The Cr and the O are 2.19 Å apart."}, {"higher_by_eV": {"HSE06": 1.6}, "net_spin_μB": 4, "structure": "One Cr lies 0.22 Å along the normal and 0.13 Å sideways from a site of Hf, with 1 O at 2.13 Å, 5 S at 2.41 (×4) and 2.47 Å and 2 Hf at 3.36 Å. One O lies 0.83 Å inwards from a site of S, with 2 Hf at 2.03 Å and 1 Cr at 2.13 Å. The two sites are 2.55 Å apart. Of the host's atoms, these have drawn together: S–S from 3.65 to 2.08 Å. Of the host's atoms, these have drawn apart: Hf–S from 2.55 to 3.55 Å (×2). The sheet bends by 0.2 Å across the cell. The Cr and the O are 2.12 Å apart."}]}, {"charge": -1, "method": "HSE06", "net_spin_μB": 3, "structure": "One Cr lies 0.11 Å along the normal and 0.07 Å sideways from a site of Hf, with 1 O at 2.19 Å, 5 S at 2.44, 2.46 (×3) and 2.48 Å and 6 Hf at 3.40 (×2), 3.56 (×2) and 3.62 (×2) Å. One O lies 0.75 Å inwards from a site of S, with 2 Hf at 2.02 Å and 1 Cr at 2.19 Å. The two sites are 2.54 Å apart. The Cr and the O are 2.19 Å apart.", "largest_moments_μB": ["Cr 2.98"], "Bader_charges_e": ["Cr +1.50", "O -1.31"], "one_electron_levels_in_the_gap_eV": {"HSE06": [], "r²SCAN+rVV10 with spin–orbit coupling": []}, "charge_correction_eV": 0.47, "nearest_atoms": ["Cr 0.00 -1.02 -0.20", "O 0.00 1.02 0.59", "Hf 1.67 1.93 -0.11", "Hf -1.67 1.93 -0.09", "S 1.71 -2.02 1.29", "S -1.70 -2.03 1.30", "S 0.00 -3.11 -1.46", "S -1.81 -0.10 -1.58", "S 1.79 -0.10 -1.60", "S -0.01 3.19 -1.58", "S -1.79 4.08 1.37", "S 1.80 4.08 1.35", "Hf -1.79 -4.17 -0.02", "Hf 1.78 -4.17 -0.03", "Hf -3.56 -1.09 -0.09", "Hf 3.56 -1.09 -0.12", "S -3.57 1.01 1.35", "S 3.58 1.01 1.32"]}, {"charge": -2, "method": "HSE06", "net_spin_μB": 4, "structure": "One Cr lies 0.13 Å along the normal and 0.16 Å sideways from a site of Hf, with 5 S at 2.49 (×4) and 2.64 Å and 6 Hf at 3.44 (×2), 3.50 (×2) and 3.66 (×2) Å. One O lies 0.49 Å inwards and 0.43 Å sideways from a site of S, with 2 Hf at 1.95 Å. The two sites are 2.54 Å apart. Of the host's atoms, these have drawn together: Hf–Hf from 3.65 to 3.30 Å. The Cr and the O are 2.92 Å apart.", "largest_moments_μB": ["Cr 3.64", "S 0.06"], "Bader_charges_e": ["Cr +1.24", "O -1.26"], "one_electron_levels_in_the_gap_eV": {"HSE06": ["0.93: up, filled, 53% on Cr, 37% on S, 7% on Hf"], "r²SCAN+rVV10 with spin–orbit coupling": ["0.09: filled", "0.41 (×2): filled", "1.44: filled"]}, "charge_correction_eV": 1.9, "nearest_atoms": ["Cr 0.00 -1.35 -0.21", "O 0.00 1.35 0.90", "Hf 1.65 1.91 0.03", "Hf -1.65 1.91 0.03", "S 1.74 -2.29 1.30", "S -1.74 -2.28 1.31", "S 1.76 -0.13 -1.47", "S -1.76 -0.13 -1.47", "S 0.00 -3.53 -1.70", "S 0.00 3.12 -1.54", "S -1.81 4.10 1.41", "S 1.81 4.10 1.42", "Hf 1.76 -4.31 -0.18", "Hf -1.76 -4.31 -0.16", "Hf 3.49 -1.18 -0.06", "Hf -3.49 -1.18 -0.05", "S 3.58 0.91 1.41", "S -3.58 0.91 1.41", "Hf 0.00 5.13 -0.03"]}], "lowest_neutral_shapes_of_the_search": [{"method": "r²SCAN+rVV10, roughly, in the small cell", "above_the_lowest_eV": 0.0, "net_spin_μB": 2, "structure": "One Cr lies 0.10 Å along the normal and 0.05 Å sideways from a site of Hf, with 1 O at 2.21 Å, 5 S at 2.39, 2.42 and 2.44 (×3) Å and 6 Hf at 3.42 (×2), 3.58, 3.60 and 3.62 (×2) Å. One O lies 0.72 Å inwards from a site of S, with 2 Hf at 2.03 Å and 1 Cr at 2.21 Å. The two sites are 2.55 Å apart. The Cr and the O are 2.22 Å apart."}, {"method": "r²SCAN+rVV10, roughly, in the small cell", "above_the_lowest_eV": 0.03, "net_spin_μB": 2, "structure": "One Cr lies 0.19 Å along the normal and 0.22 Å sideways from a site of Hf, with 5 S at 2.23, 2.36, 2.39 (×2) and 2.45 Å and 6 Hf at 3.49 (×2), 3.59 (×2), 3.68 and 3.70 Å. One O lies 0.56 Å inwards and 0.24 Å sideways from a site of S, with 2 Hf at 1.97 Å. The two sites are 2.55 Å apart. The Cr and the O are 2.77 Å apart."}, {"method": "r²SCAN+rVV10, roughly, in the small cell", "above_the_lowest_eV": 0.12, "net_spin_μB": 4, "structure": "One Cr lies 0.09 Å along the normal and 0.22 Å sideways from a site of Hf, with 1 O at 2.09 Å, 5 S at 2.41 (×2), 2.46 (×2) and 2.49 Å and 5 Hf at 3.30, 3.33, 3.53, 3.66 and 3.76 Å. One O lies 0.73 Å inwards and 0.05 Å sideways from a site of S, with 2 Hf at 2.04 Å and 1 Cr at 2.09 Å. Around a taken site of Hf, S–S has closed from 3.56 to 3.11 Å. The two sites are 2.54 Å apart. The Cr and the O are 2.10 Å apart."}, {"method": "r²SCAN+rVV10, roughly, in the small cell", "above_the_lowest_eV": 1.56, "net_spin_μB": 0, "structure": "One Cr lies 0.33 Å along the normal and 0.41 Å sideways from a site of Hf, with 5 S at 2.10, 2.34 (×2) and 2.37 (×2) Å and 4 Hf at 3.40 (×2), 3.56 and 3.58 Å. One O lies 0.46 Å inwards and 0.40 Å sideways from a site of S, with 2 Hf at 1.95 Å. Around a taken site of Hf, S–S has closed from 3.63 to 3.18 Å. The two sites are 2.55 Å apart. Of the host's atoms, these have drawn together: Hf–Hf from 3.63 to 3.27 Å. The Cr and the O are 3.21 Å apart."}], "run_times": ["r²SCAN+rVV10 single point in our DFT code (36 atoms): 14 s on 4 vCPUs (AMD EPYC).", "r²SCAN+rVV10 rough relaxations of the search, up to eight in turn, in our DFT code, 26 runs (36 atoms): 101 to 1,859 s each on 4 vCPUs (AMD EPYC 9755).", "relaxations with a learned potential, and not DFT (36 atoms): 4 s on one shared H100.", "r²SCAN+rVV10 single point in our DFT code, 7 runs (108 atoms): 45 to 316 s each on 16 vCPUs (AMD EPYC, AMD EPYC 9755, Intel Xeon 6975P-C).", "r²SCAN+rVV10 relaxation in our DFT code, 13 runs (108 atoms): 369 to 1,655 s each on 16 vCPUs (AMD EPYC 9755).", "HSE06 single point in our DFT code (108 atoms): 14 s on one H200.", "HSE06 relaxation in our DFT code, 13 runs (108 atoms): 24 to 53 s each on one H100.", "HSE06 search for a lower electronic state in our DFT code, 5 runs (108 atoms): 59 to 86 s each on one H100.", "r²SCAN+rVV10 search for a lower electronic state in our DFT code, 5 runs (108 atoms): 529 to 894 s each on 16 vCPUs (AMD EPYC 9755).", "screened hybrid single point in our DFT code (108 atoms): 819 s on 16 vCPUs (AMD EPYC).", "screened hybrid single point with a search for a lower electronic state in our DFT code, 5 runs (108 atoms): 146 to 206 s each on one H100.", "rev-vdW-DF2 single point in our DFT code (108 atoms): 36 s on 16 vCPUs (AMD EPYC).", "rev-vdW-DF2 relaxation with a search for a lower electronic state in our DFT code, 5 runs (108 atoms): 504 to 792 s each on 16 vCPUs (AMD EPYC 9755).", "r²SCAN+rVV10 spin–orbit single point in our DFT code (108 atoms): 107 s on 32 vCPUs (AMD EPYC).", "r²SCAN+rVV10 spin–orbit single point with a search for a lower electronic state in our DFT code, 5 runs (108 atoms): 46 to 59 s each on one H100."]}